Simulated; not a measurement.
{"formula": "TaON", "space_group": "C2/m", "property": "point defect", "of": {"defect": "interstitial Ta"}, "method": {"name": "r²SCAN supercell at one k-point, searched from several starting structures in PBEsol, relaxed in VASP, given its energies by single points in our DFT code, corrected for its size, and set against HSE06's band edges", "program": "VASP 6.6.1 for the supercells' structures, with our DFT code for their energies, our DFT code for the band edges and the permittivity, and pydefect 0.10.1 for the correction", "known_error": "This sort of defect wasn't checked systematically, but donors' levels deeper than 0.1 eV were 0.4 eV from measured ones on average, and anion vacancies' 0.6 eV; formation energies were 0.5 eV off for Schottky and Frenkel pairs, nearly all in halides, and a like calculation of neutral oxygen vacancies was 0.8 eV off. All those tests but the oxygen vacancies' had VASP's energies for the supercells, and not our DFT code's. The cells weren't relaxed again in our DFT code, which would usually change the energies only slightly. A capture's relaxation and emission peak are more sensitive to that."}, "notes": ["Charges from +5 to +1 were calculated, in a supercell of 72 atoms whose images lie 9.7 Å apart. There, at one mean-value k-point, away from Γ, VASP relaxed 13 defect structures with PBEsol, and then, with r²SCAN, the best at each charge that the defect held. A relaxation stops, often at its first step in the second functional, once it is predicted to gain under 4 meV more in the first or 8 meV in the second, and that gain is counted. One that runs out of steps may have up to 50 meV left. The size correction (after Kumagai and Oba) uses a static permittivity of 31 to 41 by axis.", "The remaining notes are on the crystal's structure and ground state.", "A real form can lie above another if it is made at high pressure or temperature. DFT can also misrank two forms, as r²SCAN puts rutile above anatase, and hcp Co above bcc.", "The gap in r²SCAN is typically 20 to 30% too narrow, by our tests."], "caution": "Some of these results are doubtful; see the notes after them.", "structure": {"cell": {"a": 13.063, "b": 3.857, "c": 6.722, "beta": 107.68}, "sites": [["Ta", "4i", 0.1023, 0, 0.2078], ["Ta", "4i", 0.1885, 0, 0.8049], ["O", "4i", 0.1403, 0, 0.5065], ["O", "4i", 0.3649, 0, 0.7892], ["N", "4i", 0.0543, 0, 0.863], ["N", "4i", 0.2586, 0, 0.1476]], "relaxed_in": "r²SCAN", "starting_structure": "a measured one from the Crystallography Open Database"}, "values": {"host_band_gap_eV": 3.38, "stable_charges": null, "transition_levels": [{"charges": "+5/+3", "above_valence_band_eV": 2.39, "below_conduction_band_eV": 0.99}, {"charges": "+3/+2", "above_valence_band_eV": null, "below_conduction_band_eV": null}, {"charges": "+2/+1", "above_valence_band_eV": null, "below_conduction_band_eV": null}, {"charges": "+1/0", "above_valence_band_eV": null, "below_conduction_band_eV": null}], "formation_energy_with_fermi_level_at_valence_band_top_eV": {"+5": -8.9, "+4": -6.39, "+3": -4.13, "+2": null, "+1": 1.84, "0": null}, "formation_energy_with_fermi_level_in_mid_gap_eV": -0.46, "growth_for_these_energies": {"favours_the_defect": "most", "chemical_potentials_from_elements_at_0_K_eV": {"Ta": -1.6}, "in_equilibrium_with": ["solid Ta₃O₆N from the Materials Project", "solid TaN from the Materials Project"]}, "opposite_growth": {"chemical_potentials_from_elements_at_0_K_eV": {"Ta": -1.74}, "in_equilibrium_with": ["N₂ gas at 1000 K and 1 bar", "solid Ta₃O₆N from the Materials Project"], "adds_to_formation_energy_eV": 0.14}, "unpaired_electrons": {"+5": 0, "+3": 0, "+2": null, "+1": 0}, "capture_of_a_carrier": {"charge_before": 3, "captures": "hole", "zero_phonon_line_eV": 2.26, "relaxation_energy_eV": 0.79, "mean_phonon_energy_meV": 44, "huang_rhys_factor": null, "classical_barrier_to_nonradiative_capture_eV": 0.69, "emission_peak_if_radiative_eV": 1.47, "emission_width_at_300_K_eV": 0.53}}, "ground_state": {"method": "r²SCAN", "program": "our DFT code", "energy_above_hull_meV_per_atom": 42, "magnetic_order": "none"}, "notes_on_the_results": {"notes": ["Aligned by the mean electrostatic potential, HSE06's valence-band top lies 0.51 eV below r²SCAN's, and its conduction-band bottom 0.24 eV above r²SCAN's, whose gap is 2.63 eV with the supercell's settings. These values leave out spin–orbit coupling, which hardly changes the ground state's gap. Unless it is said below, a deep level stays put while those edges move, so its depth changes by that edge's shift.", "The formation energies and levels are from single points in our DFT code with r²SCAN, at the same k-point, on the structures that VASP relaxed: the perfect cell's and the defect's at charges of +5, +4, +3, +2 and +1. The elements' energies are our DFT code's too, as the chemical potentials are. The structures, the spins, the orbitals that decide which states count, the band masses and the relaxation that follows a capture are VASP's. So are r²SCAN's own gap and band edges above, and the energy by which the perfect crystal traps a carrier, which therefore compares only roughly with the energies here.", "The level (+5/+3) takes more than one electron at once (negative U), and there the charge +4 lies 0.12 eV higher. The level (+1/0) isn't settled: at a charge of 0, its electron might trap itself in so polar a crystal, and no distortion that would trap it was calculated. It isn't known whether the defect can turn negative.", "At a charge of +3, it has 2 O at 1.96 to 2.24 Å and 3 N at 2.10 to 2.25 Å, and one O atom has moved 0.8 Å towards it. At a charge of +2, with one unpaired electron and 50% of the atoms' spin on one Ta, it has 3 O at 2.08 to 2.23 Å and 2 N at 2.08 to 2.25 Å. At a charge of +1, it has 3 O at 2.09 to 2.13 Å and 2 N at 2.22 to 2.27 Å. At a charge of +5, it has 4 O at 2.09 Å and 2 N at 2.14 Å, and 4 O atoms have moved 0.6 to 0.7 Å towards it.", "From its element at 0 K, whatever else that would form, it costs 1.60 eV less.", "At a charge of +3 the defect can capture a hole from the valence-band top, which frees 2.26 eV. The atoms then move, by 12.1 amu^½ Å in mass-weighted distance, and give 0.79 eV to phonons, so the emission peaks at 1.47 eV. Of that relaxation, 0.11 eV is the correction for the cell's size, mostly for the ions' polarisation beyond it. The motion and its forces are only those within the cell. By the forces that set off that motion, the phonons' mean energy is 44 meV, and so the Huang–Rhys factor is 18. That makes the band 0.44 eV wide at half its height in the cold, and 0.53 eV at 300 K. The two states' parabolas cross 0.69 eV up, which is the classical barrier to capture without light. Any error in HSE06's gap passes into these energies. This capture is at the level (+4/+3), 2.26 eV above the valence-band top and 1.11 eV below the conduction-band bottom. That isn't among the levels above, since the state at a charge of +4 misses being stable by 0.12 eV where it comes nearest. In that state, with one unpaired electron and 57% of the atoms' spin on one Ta, it has 5 O at 2.11 to 2.56 Å and 2 N at 2.19 Å. Stiff modes rule the phonons' mean energy, and far softer ones the atoms' motion, so that Huang–Rhys factor can't be trusted. The hole is taken from its band's edge, though by this method it first traps itself in this crystal, by perhaps 0.16 eV, which would lower the zero-phonon line by as much. In our tests in GaN, this method's emission peaks were 0.15 to 0.9 eV too low.", "Where Ta has a partly filled d or f shell, its levels are less sure, since r²SCAN misplaces such a shell. At a charge of +5 the correction for the cell's size is 2.2 eV. It takes the charge as a point, and hasn't been tested here at so high a charge, so what rests on that state is less sure than usual.", "These further numbers aren't settled. With a calculated band mass of 1.2 free-electron masses, a hydrogen-like model would bind the electron at a charge of 0 by roughly 0.014 eV.", "These numbers aren't settled, and are only for information. With the Fermi level at the valence-band top, the formation energy came out at 5.20 eV or less at a charge of 0. A bound isn't a run's energy, but that of the next charge with a weakly bound carrier added.", "N₂ and O₂ are taken as no richer than at 1000 K and 1 bar, and all else is at 0 K. With the Fermi level near enough to the valence-band top its energy is below zero, so it would form until it had pushed the Fermi level back.", "The size correction reaches 2.2 eV, so the energy at a charge of +5 and +4 is less sure. The charge +2 is stable by only 0.01 eV, which is within this method's error, so it may not be stable at all. Each charge's spin was chosen in PBEsol, at a k-point that splits degenerate levels, so a higher one may be the true one. Only its likeliest places were calculated, so a lower one may have been missed. Only the nearest neighbours are listed, so longer bonds may be left out. In such a compound of Ta, HSE06's gap may be too wide as well as too narrow, and the levels' depths err with it. The edges' error also passes into the formation energies of charged states, and of those with a shallow or localised carrier.", "At some charges this defect may be lower with a carrier that traps itself beside it, since such a trap wasn't sought at every charge. So the values that this is likeliest to change aren't given, and the others are for the structures that were found.", "The remaining notes are on the crystal's structure and ground state.", "The crystal lies 42 meV per atom above another structure of this formula, a measured one (COD 1525454) in space group P2_1/c."]}, "run_times": {"this_property": ["Our DFT code, r²SCAN single point, 7 runs: from 8 s (12 atoms, 72 k-points) to 95 s (73 atoms, 1 k-point, spin-polarised, charged cell) on 4 vCPUs, summing to 6.0 min.", "Our DFT code, HSE06 single point with band energies (12 atoms, 72 k-points, bands at 7 k-points): 78 s on 16 vCPUs (AMD EPYC).", "Our DFT code, r²SCAN single point with band energies (12 atoms, 135 k-points, bands at 4 k-points): 10 s on 4 vCPUs (AMD EPYC).", "Our DFT code, r²SCAN DFPT Γ-point phonons, permittivity and Born charges with their ground state (12 atoms, 96 k-points, further k-points of its own for the field's response): 35 s on 16 vCPUs (AMD EPYC).", "pydefect, finite-size charge corrections, 20 runs: 2 to 4 s each on 4 vCPUs, summing to 55 s.", "Its runs, timed or not, include those on the perfect crystal, and any on an element, but not those behind its hull of competing phases."]}}